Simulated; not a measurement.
{"formula": "MgHfGa", "space_group": "P6_3/mmc", "property": "plasma frequency and Fermi velocity", "method": {"name": "r²SCAN", "program": "The DFT code and BoltzTraP2 26.3.1", "known_error": "In our tests on 28 metals, its plasma frequencies missed the measured ones by 13% in the median and were mostly too high, most of all in the magnets Fe and FeSn, at 1.7 and 2.6 times the measured."}, "notes": ["BoltzTraP2 interpolated the bands from 13468 irreducible k-points. The sums over the Fermi surface are at 300 K, without spin–orbit coupling. The plasma frequency is Drude's, unscreened. All electrons are taken to have one mean free path λ, which isn't calculated. Correlations that make electrons heavier are left out."], "values": {"plasma_frequency_eV": 3.73, "rms_fermi_velocity_1e5_m_per_s": 5.76, "resistivity_times_mean_free_path_1e-16_ohm_m2": 21.7, "lowest_plasma_frequency_eV": 2.47, "highest_plasma_frequency_eV": 5.44, "resistivity_times_mean_free_path_along_best_axis_1e-16_ohm_m2": 11.1, "resistivity_times_mean_free_path_along_worst_axis_1e-16_ohm_m2": 41.4}, "structure": {"cell": {"a": 4.55, "c": 6.199}, "sites": [["Mg", "2c", "1/3", "2/3", 0.25], ["Hf", "2a", 0, 0, 0], ["Ga", "2d", "1/3", "2/3", 0.75]], "relaxed_in": "r²SCAN", "starting_structure": "a calculated one from the Alexandria database"}, "ground_state": {"method": "r²SCAN", "program": "dft", "energy_above_hull_meV_per_atom": 132, "magnetic_order": "none"}, "notes_on_the_results": {"notes": ["The plasma frequency is 2.47 eV in the ab plane and 5.44 along c, with a root mean square of 3.73. On their own k-mesh, these sums have 0.30 states per eV and atom at the Fermi level.", "The resistivity times λ is 41.4 × 10⁻¹⁶ Ω m² in the ab plane and 11.1 along c, with a harmonic mean of 21.7."]}, "run_times": {"this_property": ["r²SCAN single point with band energies, 2 runs (6 atoms, 567 k-points): 18 s (bands at 162 k-points) and 21 s (bands at 70 k-points) on 4 vCPUs (Intel Xeon).", "r²SCAN single point with band energies, 17 runs (6 atoms, 567 k-points): from 4 s (bands at 320 k-points) to 43 s (bands at 2,694 k-points) on 16 vCPUs, summing to 4.0 min.", "BoltzTraP2, band interpolation and Boltzmann transport, 5 runs (6 atoms, 4 bands): from 4 s (70 irreducible k-points) to 49 s (2,464 irreducible k-points) on 4 vCPUs (AMD EPYC), summing to 69 s.", "BoltzTraP2, band interpolation and Boltzmann transport, 2 runs (6 atoms, 4 bands): 5.0 min (6,600 irreducible k-points) and 18 min (13,468 irreducible k-points) on 32 vCPUs.", "Together these used 13 vCPU-hours."]}}